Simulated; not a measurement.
{"formula": "BaIrGe3", "space_group": "I4mm", "property": "phonon-limited electrical resistivity", "method": {"name": "Harmonic phonons and their coupling to the electrons by linear response in r²SCAN, without spin–orbit coupling, and then the Boltzmann equation, whose result our own script scales to the converged plasma energy", "program": "dft", "known_error": "In our tests it gave 0.35 to 1.6 times the measured resistivities of 37 compounds, and typically 0.85 times."}, "notes": ["The mesh of phonons stands for a supercell 13 Å wide. The electrons' smearing of 0.4 eV, with which the phonons were calculated, can hide a weak charge-density wave. For the sums over the Fermi surface, the phonons and their coupling were interpolated onto a much denser mesh.", "The resistivity that is given without an axis is the inverse of the conductivity's mean over directions, the mean free path is a mean too, and the plasma energy a root mean square.", "Spin–orbit coupling is left out, which may matter with Ir.", "In our tests on 20 superconductors, λ in r²SCAN was typically 1.5 times the value inferred from experiment."], "caution": "Some of these results are doubtful; see the notes after them.", "structure": {"cell": {"a": 4.565, "c": 10.23}, "sites": [["Ba", "2a", 0, 0, 0], ["Ir", "2a", 0, 0, 0.3482], ["Ge", "2a", 0, 0, 0.5883], ["Ge", "4b", 0, 0.5, 0.2473]], "relaxed_in": "r²SCAN", "starting_structure": "a calculated one from the Materials Project"}, "values": {"resistivity_300K_microohm_cm": 29, "resistivity_by_axis_300K_microohm_cm": {"a": 33, "c": 23}, "resistivity_rise_300K_percent_per_K": 0.35, "resistivity_77K_microohm_cm": 5.1, "resistivity_of_8nm_wire_along_best_of_three_axes_300K_microohm_cm": 38, "current_weighted_mean_free_path_300K_nm": 8.3, "drude_lifetime_300K_fs": 11, "electronic_thermal_conductivity_by_wiedemann_franz_300K_W_per_m_K": 25, "plasma_energy_eV": 3.9, "plasma_energy_by_axis_eV": {"a": 3.6, "c": 4.4}, "root_mean_square_fermi_speed_1e6_m_per_s": 0.62, "states_of_both_spins_at_fermi_level_per_eV_per_atom": 0.33, "electron_phonon_coupling_lambda": 0.39, "transport_electron_phonon_coupling": 0.38, "phonon_energy_below_which_half_of_the_transport_coupling_lies_meV": 14, "phonon_energy_below_which_half_of_the_resistivity_at_77K_lies_meV": 12}, "ground_state": {"method": "r²SCAN", "program": "dft", "energy_above_hull_meV_per_atom": 0, "magnetic_order": "none"}, "notes_on_the_results": {"notes": ["In μΩ cm, the resistivity is 1207 times the transport coupling, λ_tr, over the square of the plasma energy in eV, times 0.97 for how fully 300 K excites the phonons, and times 0.99 for the rest: the current favours the states that scatter least, and the bands change within kT of the Fermi level. The rise with temperature and the value at 77 K are by Ziman's formula, which at 77 K lay 10 to 80% above the full Boltzmann equation in our tests.", "The wire is a square one along c, the best of three directions at right angles, whose walls scatter every electron diffusely. Wires in other directions may differ: in our two tests on cubic metals, they gave up to 7% more in NiAl, and about twice as much in ReO₃.", "The mean free path isn't scaled to the converged plasma energy, and its convergence with the mesh for the Fermi surface wasn't checked. With an eighth of the points on the mesh for the Fermi surface, the resistivity comes out within 1%, and the wire's differs by 4%. The full mesh's density of states is within 3% of the converged one. The phonons' own mesh wasn't refined. At q = (0.5, 0, 0.5) in the reciprocal axes of the cell that is given, where a distortion would double the primitive cell, the phonons are merely interpolated, so an instability there could be missed."]}, "run_times": {"this_property": ["r²SCAN single point, 2 runs (5 atoms): 3 s (75 k-points) and 10 s (864 k-points) on 4 vCPUs (AMD EPYC).", "r²SCAN relaxation (5 atoms, 400 k-points, 2 steps): 6 s on 4 vCPUs (AMD EPYC 9R45).", "r²SCAN DFPT electron–phonon coupling with its ground state, Boltzmann resistivity and Eliashberg equations (5 atoms, 432 k-points, 16-point q-mesh, 8,192-point fine k- and q-mesh): 22 min on 60 vCPUs (AMD EPYC).", "Together these used 22 vCPU-hours."]}}